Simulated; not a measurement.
{"material": "Fm-3m LaBi(100) on I4/mcm Mo₅Si₃(100)", "family": "joints between two conductors", "design": {"substrate": "Mo5Si3", "film": "LaBi", "fit": 1}, "method": "One abrupt interface between two stoichiometric slabs in vacuum, at 0 K, with the film strained to the substrate. Indices are on the axes of each space group's standard setting. Each crystal was relaxed beforehand in r²SCAN+rVV10 in VASP. The learned potential PET-MAD ranked its faces and endings, and with D3 chose the arrangement, and but for magnetic metals and some other magnets set the film's thinning and inner displacements and each slab's far face, which DFT holds as they are. r²SCAN+rVV10 in our DFT code (PAW, 480 eV, dipole correction) relaxed up to 6 Å on each side of the interface, and the same atoms of each slab alone, for up to three pairs of endings. The values are those of the pair with the highest work of separation less the cost of its two cuts, which is the potential's less what the bare slabs gain in DFT.", "check_against_measurements": {"summary": "The works were compared with published values for 30 pairs. The 6 pairs of solid elements, whose values rest on estimated surface energies, were 0.27 J/m² off (root mean square), but the 24 of a metal on a carbide, nitride or boride, mostly measured as liquid drops and then raised by 28% (the median by which the solid metals' calculated surface energies exceed their liquids' measured surface tensions), were 1.3 J/m² too high on average, and their differences hardly beat predicting none (1.15 against 1.26 J/m²). The work functions of 41 faces, nearly all of elements, were 0.31 eV off, and 0.11 eV too low on average. Works between other compounds, and the distance, are unchecked. About a fifth of the library was added after this comparison: most of its magnets, ordered alloys and semimetals, every crystal of over 24 atoms, and those with Pr, Nd or a noble gas.", "properties": {"work of separation": {"bar": "missed, with an error in a change of 1.18 J/m², against a bar of 0.45 and 1.44 for predicting no change", "least_change_taken_as_resolved": "1.45 J/m²"}, "contact potential": {"bar": "missed, with an error in a change of 0.41 eV, against a bar of 0.30 and 0.82 for predicting no change", "least_change_taken_as_resolved": "0.45 eV"}}}, "warnings": ["Nothing tests how far the two crystals would react in time, or whether this interface could be grown. Other faces, endings or oxygen contents can give very different values."], "caution": "Some of these results are doubtful; see the notes after them.", "substrate": {"formula": "Mo5Si3", "space_group": "I4/mcm", "lattice_lengths_A": [9.634, 9.634, 4.892], "face": "(100)", "cells_in_the_ending": 1, "outer_planes_before_relaxing": "Mo₂, Mo₂Si₂ at 0.7 Å, Mo₂ at 1.5 Å, Si₂ at 2.4 Å", "on_the_relaxed_bare_face": "each element's outermost atom lies at a depth of 0.0 Å for Mo and 0.2 Å for Si", "bare_work_function_eV": 4.32}, "film": {"formula": "LaBi", "space_group": "Fm-3m", "lattice_lengths_A": [6.63, 6.63, 6.63], "face": "(100)", "cells_in_the_ending": 1, "outer_planes_before_relaxing": "LaBi, LaBi at 3.3 Å", "on_the_relaxed_bare_face": "each element's outermost atom lies at a depth of 0.0 Å for Bi and 0.2 Å for La", "note": "The lattice lengths are the unstrained crystal's, and the bare levels the strained film's.", "bare_work_function_eV": 3.88}, "fit": "2 cells of LaBi(100) on 1 of Mo₅Si₃(100), with [011] along [001], in 47.1 Å² and 64 atoms; the film is strained by +4.3% and +2.7% in the plane and −0.9% along its normal", "values": {"work_of_separation_J_per_m2": 2.21, "shortest_distance_across_A": 2.75, "contact_potential_eV": -0.44}, "standard_errors": {"contact_potential_eV": 0.13}, "definitions": {"work_of_separation_J_per_m2": "The energy to part the interface into two relaxed slabs, with the film still strained.", "shortest_distance_across_A": "The shortest distance between an atom of the substrate and one of the film.", "contact_potential_eV": "The film's work function less the substrate's, on the bare faces that join.", "standard_errors": "Rough allowances for tied endings, a field in a slab, charge in r²SCAN's bands or a semimetal's gap on the k-mesh. They aren't statistical, and leave out the method's own error."}, "search": ["the learned potential PET-MAD, with D3's dispersion, relaxed 30 placings of 3 pairs of endings, and has a work of separation of 2.39 J/m² for this one", "Mo₅Si₃ ends, before relaxing and in one cell of its face, in Mo₂, Mo₂Si₂ at 0.7 Å, Mo₂ at 1.5 Å, Si₂ at 2.4 Å", "LaBi ends, before relaxing and in one cell of its face, in LaBi, LaBi at 3.3 Å"], "other_endings": ["in the same DFT with Mo₅Si₃ ending in Mo₂, Si₂ at 1.0 Å, Mo₂ at 1.9 Å, Mo₂Si₂ at 2.7 Å, which ranks 0.19 J/m² behind: contact potential −0.28 eV and work of separation 1.79 J/m², with a bare work function of 4.17 eV for Mo₅Si₃ and Bi–Si nearest across (its joined cell's furthest atom, of La, moved 0.62 Å)", "in the same DFT with Mo₅Si₃ ending in Si₂, Mo₂ at 0.5 Å, Mo₂ at 1.0 Å, Si₂ at 1.6 Å, which ranks 0.55 J/m² behind: contact potential −0.71 eV and work of separation 1.68 J/m², with a bare work function of 4.59 eV for Mo₅Si₃ and La–Si nearest across (its joined cell's furthest atom, of La, moved 0.32 Å)"], "bonding": "shortest distance across 2.75 Å (Bi–Mo, the film's atom first); contacts within 1.17 times their covalent radii and 0.7 Å of both atoms' shortest: Bi–Mo 12.7 per nm² at 2.75–3.21 Å, La–Si 4.2 per nm² at 3.08 Å, La–Mo 6.4 per nm² at 3.23 Å", "structure": {"cell_A": [[4.892, 0.0, 0.0], [0.0, 9.634, 0.0], [0.0, 0.0, 40.32]], "symbols": "Si Si Mo Mo Mo Mo Si Si Mo Mo Mo Mo Si Si Mo Mo Si Si Mo Mo Mo Mo Si Si Mo Mo Mo Mo Si Si Mo Mo Si Si Mo Mo Mo Mo Si Si Mo Mo Mo Mo Si Si Mo Mo La Bi La Bi La Bi La Bi La Bi La Bi La Bi La Bi", "substrate_atoms": 48, "positions_from_the_learned_potential_A": [[2.43, 1.57, 7.34], [0.0, 8.07, 7.34], [2.45, 4.0, 8.04], [0.0, 5.63, 8.04], [4.89, 0.71, 8.44], [2.45, 8.92, 8.44], [0.01, 3.2, 8.82], [2.45, 6.43, 8.82], [0.0, 7.47, 9.81], [2.45, 2.17, 9.81], [3.67, 4.82, 10.52], [1.22, 4.82, 10.52], [3.67, 0.0, 10.55], [1.22, 0.0, 10.55], [0.0, 2.19, 11.25], [2.45, 7.45, 11.25], [0.0, 6.43, 12.15], [2.45, 3.2, 12.15], [0.0, 8.89, 12.67], [2.45, 0.74, 12.67], [2.45, 5.56, 13.18], [4.89, 4.08, 13.18], [2.45, 8.02, 13.72], [4.89, 1.61, 13.72], [2.45, 2.66, 14.59], [4.89, 6.97, 14.59], [1.22, 0.0, 15.33], [3.67, 0.0, 15.33], [1.22, 4.82, 15.33], [3.67, 4.82, 15.33], [2.45, 6.97, 16.04], [4.89, 2.65, 16.05], [2.45, 1.62, 16.97], [4.89, 8.01, 16.94], [2.45, 4.07, 17.47], [4.89, 5.56, 17.49], [0.0, 0.69, 18.02], [2.45, 8.94, 18.02], [0.0, 3.17, 18.45], [2.45, 6.46, 18.46], [0.0, 7.46, 19.41], [2.45, 2.19, 19.46], [3.67, 4.81, 20.02], [1.23, 4.81, 20.02], [3.67, 9.63, 20.24], [1.23, 9.63, 20.24], [0.0, 2.18, 20.72], [2.45, 7.44, 20.71], [0.02, 6.93, 32.83], [2.46, 9.33, 32.98], [2.47, 9.34, 29.73], [0.01, 6.92, 29.65], [0.01, 6.94, 26.39], [2.45, 9.3, 26.37], [2.45, 0.05, 23.07], [0.0, 6.65, 22.3], [0.02, 2.12, 32.83], [2.46, 4.52, 32.98], [2.47, 4.52, 29.73], [0.01, 2.11, 29.65], [0.01, 2.14, 26.53], [2.45, 4.58, 26.33], [2.45, 4.35, 22.98], [0.0, 2.16, 23.45]], "relaxed_positions_A": [[2.43, 1.57, 7.34], [0.0, 8.07, 7.34], [2.45, 4.0, 8.04], [0.0, 5.63, 8.04], [4.89, 0.71, 8.44], [2.45, 8.92, 8.44], [0.01, 3.2, 8.82], [2.45, 6.43, 8.82], [0.0, 7.47, 9.81], [2.45, 2.17, 9.81], [3.67, 4.82, 10.52], [1.22, 4.82, 10.52], [3.67, 0.0, 10.55], [1.22, 0.0, 10.55], [0.0, 2.19, 11.25], [2.45, 7.45, 11.25], [0.0, 6.43, 12.15], [2.45, 3.2, 12.15], [0.0, 8.89, 12.67], [2.45, 0.74, 12.67], [2.45, 5.56, 13.18], [4.89, 4.08, 13.18], [2.45, 8.02, 13.72], [4.89, 1.61, 13.72], [2.45, 2.66, 14.59], [4.89, 6.97, 14.59], [1.22, 0.0, 15.33], [3.67, 0.0, 15.33], [1.22, 4.82, 15.33], [3.67, 4.82, 15.33], [2.45, 6.98, 16.07], [4.89, 2.65, 16.04], [2.45, 1.61, 16.96], [4.89, 8.04, 16.94], [2.45, 4.04, 17.47], [4.89, 5.59, 17.49], [0.0, 0.72, 18.04], [2.45, 8.94, 18.03], [0.0, 3.2, 18.45], [2.45, 6.42, 18.48], [0.0, 7.43, 19.4], [2.45, 2.22, 19.47], [3.66, 4.77, 20.07], [1.24, 4.77, 20.07], [3.67, 9.61, 20.25], [1.23, 9.61, 20.25], [0.0, 2.16, 20.71], [2.45, 7.43, 20.68], [0.01, 6.88, 32.88], [2.45, 9.28, 33.03], [2.46, 9.29, 29.78], [0.0, 6.87, 29.7], [0.01, 6.87, 26.42], [2.45, 9.23, 26.44], [2.45, -0.04, 23.08], [0.0, 6.65, 22.36], [0.01, 2.07, 32.88], [2.45, 4.47, 33.03], [2.46, 4.47, 29.78], [0.0, 2.06, 29.7], [0.01, 2.06, 26.54], [2.45, 4.53, 26.42], [2.45, 4.29, 23.02], [0.0, 2.1, 23.46]], "largest_force_eV_per_A": 0.028}, "notes_on_the_results": {"warnings": ["LaBi has few states at its Fermi level, which its faces, strain or doping can therefore move, and it's calculated without spin–orbit coupling. On this k-mesh its slab shows a gap of 0.26 eV, within which that level is unsure, and the standard errors allow half of it."]}, "run_times": ["structure search with the learned potential PET-MAD and D3 (64 atoms): 139 s on 16 vCPUs (AMD EPYC).", "r²SCAN+rVV10 relaxation of a slab in our DFT code, 7 runs (16 to 64 atoms): 43 to 182 s each on 16 vCPUs (Intel Xeon).", "r²SCAN+rVV10 single point of a slab in our DFT code, 3 runs (64 atoms): 200 to 276 s each on 60 vCPUs (AMD EPYC, Intel Xeon).", "r²SCAN+rVV10 single point of a slab in our DFT code, 4 runs (16 to 48 atoms): 78 to 182 s each on 16 vCPUs (AMD EPYC, Intel Xeon)."]}